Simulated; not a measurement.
{"formula": "Li3Cu4FeO8", "space_group": "C2/m", "property": "relaxed structure and formation energy", "method": {"name": "r²SCAN+U (U = 2.5 eV on Fe)", "program": "dft", "known_error": "On oxides and halides with a U in our tests, it missed measured formation enthalpies by 0.03 eV per atom and volumes by 1% on average. Its competing phases and elements may have used any of our builds. Put on one zero, their energies agreed within 0.13 meV per atom in nine of ten, but about one magnetic run in fifty ended in another state."}, "notes": ["A learned potential took the relaxation's first steps, and DFT finished it. No distortion of lower symmetry was looked for, except any that an order of spins or orbitals brings, so the crystal may be unstable against one.", "The hull is built from a list of measured and predicted phases of these elements, in the same method. Most of those were relaxed by a learned potential and then loosely by DFT, which in a few left the potential's cell as it was.", "The energies of the metals with a U, and of O₂, F₂ and Cl₂, each have a shift that is fitted to measured formation enthalpies.", "The states at the Fermi level are averaged over about 0.1 eV.", "A label such as Li1 counts that element's sites, in the structure's order.", "The formation energy is relative to bcc Li, fcc Cu, Fe's fitted energy and O₂'s fitted energy.", "Our list of phases has no other structure of this formula, so none was compared.", "The relaxed crystal is itself among the listed phases, one from the Materials Project.", "r²SCAN binds monovalent Cu in oxides too weakly against divalent Cu and the metal, by about 0.1 eV for each Cu atom in our test against measurement. So it makes Cu₂O unstable against CuO and Cu, though the real one is stable.", "r²SCAN+U can choose the wrong magnetic order, or give one to a crystal that really has none."], "caution": "Some of these results are doubtful; see the notes after them.", "values": {"formation_energy_eV_per_atom": -1.323, "energy_above_hull_meV_per_atom": 53, "band_gap_eV": 0.0, "states_at_fermi_level_per_eV_per_atom": 0.25, "unenhanced_sommerfeld_coefficient_mJ_per_K2_per_mol_of_atoms": 0.59, "density_g_per_cm3": 5.31, "volume_Å3_per_atom": 8.96, "magnetic_order": "ferrimagnetic", "kind_of_order_is_decided_in_this_method": true, "net_moment_μB_per_formula_unit": 8.98, "dimensions_of_bonding": 3, "is_polar": false, "nearest_neighbours_Å": {"Cu–O": 1.89, "Fe–O": 2.03, "Li–O": 2.08}, "neighbours": {"Li1 and Li2": "6 O at 2.08 to 2.23 Å [LiO₆ octahedron, angles 84 to 96°]", "Cu1": "6 O (4 at 1.94 and 2 at 2.38 Å) [CuO₆ octahedron, uneven bonds, angles 86 to 94°]", "Cu2": "6 O (2 at 1.89 and 4 at 2.16 Å, the nearest two 180° apart) [CuO₆ octahedron, uneven bonds]", "Cu3": "6 O (2 at 2.00, 2 at 2.01 and 2 at 2.07 Å) [CuO₆ octahedron, angles 87 to 93°]", "Fe": "6 O (4 at 2.03 and 2 at 2.04 Å) [FeO₆ octahedron, angles 84 to 96°]", "O1": "4 Cu (1 at 1.89, 2 at 2.01 and 1 at 2.38 Å) and 2 Li at 2.12 Å", "O2": "2 Cu at 2.00 Å, 1 Fe at 2.04 Å and 3 Li (2 at 2.11 and 1 at 2.23 Å)", "O3": "3 Cu (1 at 1.94, 1 at 2.07 and 1 at 2.16 Å), 1 Fe at 2.03 Å and 2 Li at 2.08 and 2.21 Å"}, "shortest_distances_of_other_pairs_Å": {"Li–Cu": 2.89, "Cu–Fe": 2.89, "Li–Li": 2.9, "Cu–Cu": 2.9, "Li–Fe": 2.98}, "lowest_mixture_of_other_formulas": [{"formula": "LiCuO2", "space_group": "P2_1/c", "share_of_atoms": 0.5, "formation_energy_eV_per_atom": -1.354, "structure_is_from": "OQMD"}, {"formula": "CuO", "space_group": "C2/c", "share_of_atoms": 0.25, "formation_energy_eV_per_atom": -0.845, "structure_is_from": "the Materials Project"}, {"formula": "LiFeO2", "space_group": "I4_1/amd", "share_of_atoms": 0.25, "formation_energy_eV_per_atom": -1.949, "structure_is_from": "the Materials Project"}], "energy_above_that_mixture_meV_per_atom": 53}, "structure": {"cell": {"a": 10.225, "b": 5.81, "c": 5.784, "beta": 123.39}, "sites": [["Li", "2a", 0, 0, 0], ["Li", "4e", 0.25, 0.25, 0], ["Cu", "2b", 0, 0.5, 0], ["Cu", "2c", 0, 0, 0.5], ["Cu", "4f", 0.25, 0.25, 0.5], ["Fe", "2d", 0, 0.5, 0.5], ["O", "4i", 0.2218, 0, 0.709], ["O", "4i", 0.2613, 0, 0.2739], ["O", "8j", 0.0085, 0.2666, 0.248]], "relaxed_in": "r²SCAN+U (U = 2.5 eV on Fe)", "before_relaxation": {"source": "a calculated one from the Materials Project", "space_group": "C2/m", "cell": {"a": 10.311, "b": 5.928, "c": 5.876, "beta": 123.99}, "sites": [["Li", "2a", 0, 0, 0], ["Li", "4e", 0.25, 0.25, 0], ["Cu", "2b", 0, 0.5, 0], ["Cu", "2c", 0, 0, 0.5], ["Cu", "4f", 0.25, 0.25, 0.5], ["Fe", "2d", 0, 0.5, 0.5], ["O", "4i", 0.2247, 0, 0.7129], ["O", "4i", 0.2596, 0, 0.2722], ["O", "8j", 0.0049, 0.2665, 0.2463]]}}, "notes_on_the_results": {"notes": ["Through its 6 O, Li1 shares edges with 4 Li and 8 Cu, and corners with 6 Fe. Through its 6 O, Li2 shares edges with 4 Li, 6 Cu and 2 Fe, and corners with 6 Cu. Through their 6 O, Cu1 and Cu2 each share edges with 6 Li, 4 Cu and 2 Fe, and corners with 6 Cu (Cu–O–Cu 176°). Through its 6 O, Cu3 shares edges with 4 Li, 6 Cu and 2 Fe, and corners with 6 Li. Through its 6 O, Fe shares edges with 4 Li and 8 Cu, and corners with 6 Li.", "Occupations of the d shells' natural orbitals, out of 1 for each spin, with U = 2.5 eV on Fe: Fe, majority 1.00 × 3, 0.99 × 2 and minority 0.29, 0.27, 0.09 × 2, 0.08.", "The electrons with a U may settle in several states, and this is the lowest that a search found in this cell.", "The crystal comes out as a metal with its U, which suits insulators: a U favours moments, and an order of charges or orbitals that would open a gap can be missed."]}, "run_times": {"relaxation_and_ground_state": ["The learned potential PET-OMat, first guess at the structure, which DFT may not use (16 atoms): 9 s on 4 vCPUs (AMD EPYC).", "r²SCAN+U single point, 6 runs (16 atoms): from 16 s (48 k-points, spin-polarised, light settings) to 32 s (4×4×4 k-mesh, spin-polarised) on 4 vCPUs (Intel Xeon), summing to 2.2 min.", "r²SCAN+U single point, 21 runs (spin-polarised): from 7 s (16 atoms, 5×5×5 k-mesh, light settings) to 1.9 min (32 atoms, 288 k-points) on 16 vCPUs, summing to 12 min.", "r²SCAN+U search for the lowest filling of the orbitals, 3 runs (16 atoms, 16 k-points, spin-polarised, light settings): 7 s to 3.8 min each on 4 vCPUs, summing to 4.3 min.", "r²SCAN+U relaxation, 7 runs (spin-polarised): from 17 s (16 atoms, 300 k-points, 6 steps) to 2.6 min (32 atoms, 288 k-points, 6 steps) on 16 vCPUs, summing to 6.5 min.", "r²SCAN+U single point, 9 runs (spin-polarised, light settings): from 19 s (16 atoms, 5×5×5 k-mesh) to 4.6 min (32 atoms, 64 k-points) on 16 vCPUs (Intel Xeon), summing to 13 min.", "r²SCAN+U single point with band energies, 3 runs (16 atoms, 576 k-points, spin-polarised): from 35 s (bands at 40 k-points) to 79 s (bands at 418 k-points) on 16 vCPUs (Intel Xeon), summing to 2.5 min.", "Together these used 9.5 vCPU-hours."]}}